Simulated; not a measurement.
{"series": "Co(CH3N(CH3)CH2CHN(CH3)CH3)Cl2*, on the clean faces of conductors", "what_changes": "the face", "about": "These values are gathered from the members' own records, and the series may have further members that aren't given here. A pair of members is compared in the methods that have both. The methods disagree on it if two put it in opposite orders, each by more than any stated margin, and it's otherwise too close to tell if one is within that margin. Signs are counted likewise. A percentage is null where the mean size is within the margin. Agreement between methods doesn't show that they're right.", "quantities": [{"quantity": "the energy of Co(solid) + 6 CH4(g) + 2 NH3(g) + 2 HCl(g) → Co(CH3N(CH3)CH2CHN(CH3)CH3)Cl2* + 8.5 H2(g), in eV", "methods_and_checks": ["Plane-wave PAW DFT. rev-vdW-DF2 made the structures and vibrations, from starts that learned potentials proposed, and r²SCAN+rVV10, optB88-vdW and RPBE are single points on those structures. optB88-vdW is close kin to rev-vdW-DF2, so their agreement shows little, and RPBE has no dispersion, so it binds large fragments too weakly. A star marks what is adsorbed. Each fragment is alone in its cell on a clean face, where a film that grows is crowded and rough. Energies are electronic, with no zero-point energy unless they say so. Against 9 binding energies of H, O and small molecules on Ru, Rh and Ir, derived from measurements, the mean absolute error was 0.33 eV (29% of the mean size) in rev-vdW-DF2, 0.49 (43%) in r²SCAN+rVV10, 0.33 (29%) in optB88-vdW and 0.29 (25%) in RPBE. In rev-vdW-DF2, all of them were too strong. RPBE's error is mostly that of NH₃ and two alkanes, which it binds too weakly or not at all. In rev-vdW-DF2, 7 differences between them of over 0.2 eV (0.61 on average) were 25% off, and 100% had the right sign. So rev-vdW-DF2 missed our pass mark (0.2 eV and 25%, with differences under 50% off and 85% right in sign). Trends between faces are barely tested. No measured case had a halogen, a precursor or a large ligand, or was on Mo or a compound. In all 26 whole reactions that were checked against tabulated enthalpies (of metal halides, carbonyls and RuO₄), all four methods put the way from the gaseous precursor to the film too far uphill, by a mean 1.6 to 1.9 eV a molecule (47% to 57% of the mean size). Their spread doesn't show this error, and how it's shared among the steps is unknown."], "members": [{"member": "Co(0001)", "note": "In DFT 4 of its 6 starts didn't stay whole, and the lowest of those became Co(CH3N(CH3)CH2CHN(CH3)CH3)Cl* + Cl*, so this minimum may be a high and short-lived one, whose energy is no guide to how strongly the face binds it.", "rev-vdW-DF2": 2.87, "r²SCAN+rVV10": 2.85, "optB88-vdW": 2.58, "RPBE": 7.18}, {"member": "CoAl(110)", "note": "It has a moment, but r²SCAN+rVV10 would make the whole slab a magnet. So that method ran without spin, and its energy includes rev-vdW-DF2's change with spin, of -0.55 eV. The solid metal has r²SCAN+rVV10's own change with spin, which is larger than rev-vdW-DF2's. So no energy against it is given in that method where the surface takes rev-vdW-DF2's. In DFT 2 of its 5 starts didn't stay whole, and the lowest of those became Co(CH3N(CH3)CH2CHN(CH3)CH3)Cl* + Cl*, so this minimum may be a high and short-lived one, whose energy is no guide to how strongly the face binds it.", "rev-vdW-DF2": 3.15, "optB88-vdW": 2.91, "RPBE": 6.87}, {"member": "CoSi₂(110)", "note": "In DFT 2 of its 4 starts didn't stay whole, and the lowest of those became Co(CH3N(CH3)CH2CHN(CH3)CH3)Cl* + Cl*, so this minimum may be a high and short-lived one, whose energy is no guide to how strongly the face binds it.", "rev-vdW-DF2": 2.97, "r²SCAN+rVV10": 3.4, "optB88-vdW": 2.74, "RPBE": 7.04}, {"member": "CoSi₂(111)", "note": "It is 0.41 eV higher in rev-vdW-DF2 in the lowest pose found with no bond past the usual limit. In DFT 2 of its 5 starts didn't stay whole, and the lowest of those became Co(CH3N(CH3)CH2CHN(CH3)CH3)* + 2 Cl*, so this minimum may be a high and short-lived one, whose energy is no guide to how strongly the face binds it.", "rev-vdW-DF2": 2.9, "r²SCAN+rVV10": 3.34, "optB88-vdW": 2.75, "RPBE": 6.75}], "agreement": {"margin": 0.05, "all methods but RPBE": {"on_each_member's_sign": {"agree": 4, "disagree": 0}, "on_each_pair's_order": {"agree": 4, "disagree": 0, "too_close_to_tell": 2}}, "all methods": {"on_each_member's_sign": {"agree": 4, "disagree": 0}, "on_each_pair's_order": {"agree": 1, "disagree": 4, "too_close_to_tell": 1}}, "optB88-vdW against rev-vdW-DF2": {"on_each_member's_sign": {"agree": 4, "disagree": 0}, "on_each_pair's_order": {"agree": 4, "disagree": 0, "too_close_to_tell": 2}, "mean_difference": -0.227, "mean_absolute_difference_as_percent_of_the_mean_size": 7.7, "mean_absolute_difference_in_changes_between_members_as_percent_of_their_mean_size": 47.3}, "r²SCAN+rVV10 against rev-vdW-DF2": {"on_each_member's_sign": {"agree": 3, "disagree": 0}, "on_each_pair's_order": {"agree": 2, "disagree": 0, "too_close_to_tell": 1}, "mean_difference": 0.283, "mean_absolute_difference_as_percent_of_the_mean_size": 10.2, "mean_absolute_difference_in_changes_between_members_as_percent_of_their_mean_size": 460.0}, "RPBE against rev-vdW-DF2": {"on_each_member's_sign": {"agree": 4, "disagree": 0}, "on_each_pair's_order": {"agree": 2, "disagree": 3, "too_close_to_tell": 1}, "mean_difference": 3.99, "mean_absolute_difference_as_percent_of_the_mean_size": 134.1, "mean_absolute_difference_in_changes_between_members_as_percent_of_their_mean_size": 218.7}}}]}